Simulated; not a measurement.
{"formula": "LiAl2SbO6", "space_group": "R3", "property": "refractive index and optical absorption", "method": {"name": "r²SCAN by independent particles, moved to HSE06's gap, without excitons, local fields, phonons or spin–orbit coupling", "program": "dft", "known_error": "In our tests on 54 crystals with direct gaps over 1.2 eV, it missed the refractive index measured below the gap by 3% on average, while Abbe numbers were about a quarter too high, and absorption near the edge was often only half the measured."}, "notes": ["If p, d or f levels of Sb form a band edge, spin–orbit coupling mixes them, which can shrink the spread between polarisations.", "The remaining notes are on the crystal's structure and ground state.", "The gap in r²SCAN is typically 20 to 30% too narrow, by our tests."], "structure": {"cell": {"a": 4.957, "c": 13.417}, "sites": [["Li", "3a", 0, 0, 0], ["Al", "3a", 0, 0, 0.217], ["Al", "3a", 0, 0, 0.7165], ["Sb", "3a", 0, 0, 0.5143], ["O", "9b", 0.0316, 0.3443, 0.7867], ["O", "9b", 0.058, 0.7057, 0.2829]], "relaxed_in": "r²SCAN", "starting_structure": "a calculated one from the Alexandria database"}, "values": {"refractive_index_at_long_wavelengths": 1.8, "electronic_permittivity": 3.25, "refractive_index_at_589_nm": 1.82, "refractive_index_at_589_nm_by_polarisation": {"across c": 1.83, "along c": 1.8}, "birefringence_at_long_wavelengths": 0.033, "birefringence_at_589_nm": 0.036, "abbe_number": 54, "onset_of_direct_absorption_at_1_per_μm_eV": 5.26, "onset_above_band_gap_eV": 0.14, "onset_of_direct_absorption_at_10_per_μm_eV": 5.93, "direct_absorption_at_589_nm_per_μm": 0, "efficiency_of_an_ideal_solar_cell_0.5_μm_thick_by_direct_absorption_percent": 0.0}, "ground_state": {"method": "r²SCAN", "program": "dft", "energy_above_hull_meV_per_atom": 71, "magnetic_order": "none"}, "notes_on_the_results": {"notes": ["Every transition is moved up by 1.08 eV, which makes the least direct gap 5.17 eV, as in HSE06. The band gap in HSE06 is 5.11 eV, and without phonons nothing is absorbed between the two.", "The transition across r²SCAN's least direct gap, at Γ, is allowed: its Kane energy 2|p|²/m is 1.01 eV, as a mean over polarisations (1.5 across c and 0.00 along c). That is summed over the 2 transitions within about 0.03 eV of the lowest.", "Some polarisation reaches 1 per μm at 5.21 eV, and at 5.39 eV all of them do, a spread of 0.18 eV. By axis, it is first reached at 5.21 eV across c and 5.39 eV along c.", "Up to 12 eV, the mean ε₂, smoothed by 0.1 eV, has peaks of 1.7 at 6.9 eV, 1.5 at 8.6 eV and 4.8 at 11.3 eV.", "The onsets share the error of HSE06's gap. In our tests on crystals other than halides to which it gave 4 to 6 eV, HSE06 missed 14 measured band gaps by 0.4 eV on average, nearly always too narrow, and 28 edges of absorption by as much, either way."]}, "run_times": {"this_property": ["HSE06 single point with band energies (10 atoms, 4×4×4 k-mesh, bands at 1 k-point): 5 s on 16 vCPUs (AMD EPYC).", "r²SCAN single point with independent-particle optics (10 atoms, 6×6×6 k-mesh, 55 bands, k·p interpolation between the k-points): 32 s on 4 vCPUs (Intel Xeon).", "r²SCAN single point with independent-particle optics (10 atoms, 6×6×6 k-mesh, 1 k-point for the optics, 16 empty bands): 12 s on 4 vCPUs (Intel Xeon).", "Together these used 4.3 vCPU-minutes."]}}